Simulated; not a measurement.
{"formula": "Ni2Fe3Sb(PO4)6", "space_group": "R3", "property": "refractive index and optical absorption", "method": {"name": "r²SCAN+U by independent particles, moved to HSE06's gap, without excitons, local fields, phonons or spin–orbit coupling", "program": "dft", "known_error": "We have no test on magnets, and in our tests on 54 other crystals with direct gaps over 1.2 eV, it missed the refractive index measured below the gap by 3% on average."}, "notes": ["In a magnet one shift for all transitions is crude, and those within an ion's own shell, which colour many such crystals, are missing. If p, d or f levels of Sb form a band edge, spin–orbit coupling mixes them, which can brighten a weak or forbidden transition, though not one that parity forbids, and can shrink the spread between polarisations.", "The onsets share the error of HSE06's gap. In our tests on 44 magnetic insulators of 3d metals, HSE06 missed the measured gap, mostly an edge of absorption, by 0.7 eV on average, and was usually too wide.", "The remaining notes are on the crystal's structure and ground state.", "In our tests on oxides, the gap in r²SCAN with a U missed measured ones by 0.5 eV on average, and was about as often too wide as too narrow.", "r²SCAN+U can choose the wrong magnetic order, or give one to a crystal that really has none."], "caution": "The crystal's structure or ground state is in some doubt; see the notes after the results.", "structure": {"cell": {"a": 8.567, "c": 20.5}, "sites": [["Ni", "3a", 0, 0, -0.0011], ["Ni", "3a", 0, 0, 0.4936], ["Fe", "3a", 0, 0, 0.1384], ["Fe", "3a", 0, 0, 0.3498], ["Fe", "3a", 0, 0, 0.6368], ["Sb", "3a", 0, 0, 0.8512], ["P", "9b", 0.0037, 0.7077, 0.243], ["P", "9b", 0.0366, 0.3674, 0.4089], ["O", "9b", 0.0035, 0.1989, 0.8059], ["O", "9b", 0.0008, 0.8013, 0.3048], ["O", "9b", 0.0142, 0.1803, 0.4199], ["O", "9b", 0.0142, 0.8367, 0.9178], ["O", "9b", 0.1413, 0.6782, 0.8485], ["O", "9b", 0.1462, 0.4655, 0.3501], ["O", "9b", 0.1654, 0.6788, 0.2345], ["O", "9b", 0.1688, 0.4824, 0.7354]], "relaxed_in": "r²SCAN+U (U = 2.4 eV on Ni and 2.5 eV on Fe)", "starting_structure": "a calculated one from the Materials Project"}, "values": {"refractive_index_at_long_wavelengths": 1.75, "electronic_permittivity": 3.06, "refractive_index_at_589_nm": 1.79, "refractive_index_at_589_nm_by_polarisation": {"across c": 1.78, "along c": 1.79}, "birefringence_at_long_wavelengths": 0.014, "birefringence_at_589_nm": 0.011, "abbe_number": 28, "onset_of_direct_absorption_at_1_per_μm_eV": 4.16, "onset_above_band_gap_eV": 0.03, "onset_of_direct_absorption_at_10_per_μm_eV": 4.42, "direct_absorption_at_589_nm_per_μm": 0, "efficiency_of_an_ideal_solar_cell_0.5_μm_thick_by_direct_absorption_percent": 0.0}, "ground_state": {"method": "r²SCAN+U", "program": "dft", "energy_above_hull_meV_per_atom": 22, "magnetic_order": "ferrimagnetic", "kind_of_order_is_decided_in_this_method": false}, "notes_on_the_results": {"notes": ["Every transition is moved up by 1.17 eV, which makes the least direct gap 4.13 eV, as in HSE06. That is also its band gap.", "The transition across r²SCAN+U's least direct gap, at Γ, is weak: its Kane energy 2|p|²/m is 0.09 eV, as a mean over polarisations (0.14 across c and 0.00 along c). That is summed over the 3 transitions within about 0.03 eV of the lowest. The first transition at that point whose mean Kane energy is 1 eV or more lies 2.53 eV higher.", "Some polarisation reaches 1 per μm at 4.15 eV, and at 4.36 eV all of them do, a spread of 0.21 eV. By axis, it is first reached at 4.15 eV across c and 4.36 eV along c.", "Up to 11 eV, the mean ε₂, smoothed by 0.1 eV, has peaks of 1.8 at 4.6 eV, 1.7 at 5.8 eV and 1.4 at 6.8 eV.", "The remaining notes are on the crystal's structure and ground state.", "The magnetic order is undecided, since the lowest states are too close to rank with confidence."]}, "run_times": {"this_property": ["HSE06 single point with band energies (36 atoms, 16 k-points, bands at 4 k-points, spin-polarised): 2.1 min on 16 vCPUs (AMD EPYC).", "r²SCAN+U single point with independent-particle optics (36 atoms, 98 k-points, 260 bands, k·p interpolation between the k-points, spin-polarised): 2.0 min on 16 vCPUs (AMD EPYC).", "r²SCAN+U single point with independent-particle optics (36 atoms, 98 k-points, 1 k-point for the optics, 79 empty bands, spin-polarised): 2.0 min on 16 vCPUs (AMD EPYC).", "Together these used 98 vCPU-minutes."]}}